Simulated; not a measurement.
{"formula": "La13Sc3", "space_group": "Amm2", "property": "Bader charges", "method": {"name": "r²SCAN, with Bader's analysis of the density", "program": "our DFT code", "known_error": "In our tests on over 100 crystals, our DFT code's and VASP's mean charges of an element differed by 0.01 e in the median, and by about 0.3 e at most, in perchlorates, where our DFT code's match a calculation with all the electrons."}, "notes": ["Sites are numbered by element in the order of the structure's list, and are given only where an element's atoms differ by 0.05 e or more.", "A range is over the atoms of one site, which the magnetic order or its distortion makes unlike.", "A Bader charge is not an oxidation state: in a salt it's usually smaller, and in an alloy it also counts how the atoms share the space.", "Our own script averages the atoms' charges, and gives any maximum of the density on a bond between two like atoms of a non-metal or metalloid to those atoms.", "Electrons between the atoms, as in an electride, count as an atom's unless the density has a maximum there.", "The remaining notes are on the crystal's structure and ground state.", "r²SCAN can give a metal moments that are too large, or that the real one lacks, and can choose the wrong order."], "caution": "The crystal's structure or ground state is in some doubt; see the notes after the results.", "values": {"mean_charges_e": {"La": 0.01, "Sc": -0.01}, "charges_of_unlike_sites_e": {"La1": -0.03, "La2": 0.12, "La3": 0.14, "La4": 0.05, "La5": {"from": -0.04, "to": 0.02}, "La6": 0.01, "La7": -0.06}, "mean_basin_volumes_Å3": {"La": 37.3, "Sc": 28.9}, "electrons_outside_the_atoms_per_formula_unit": 0.04}, "structure": {"cell": {"a": 7.488, "b": 11.828, "c": 12.914}, "sites": [["La", "2a", 0, 0, 0], ["La", "2a", 0, 0, 0.4978], ["La", "2b", 0.5, 0, 0.0069], ["La", "4c", 0.2518, 0, 0.7429], ["La", "4d", 0, 0.228, 0.1753], ["La", "4e", 0.5, 0.2424, 0.1662], ["La", "8f", 0.2592, 0.2398, 0.4176], ["Sc", "2b", 0.5, 0, 0.4911], ["Sc", "4c", 0.2669, 0, 0.2593]], "relaxed_in": "r²SCAN", "starting_structure": "a calculated one from the Alexandria database"}, "ground_state": {"method": "r²SCAN", "program": "our DFT code", "energy_above_hull_meV_per_atom": 53, "magnetic_order": "antiferromagnetic"}, "notes_on_the_results": {"notes": ["The density has maxima away from the nuclei, whose 0.04 electrons per formula unit belong to no atom.", "The remaining notes are on the crystal's structure and ground state.", "In its magnetic order, a distortion shifts atoms by up to 0.03 Å, which is averaged out in the structure that is given."]}, "run_times": {"this_property": ["Our DFT code, r²SCAN single point with Bader charges, with its SCF unconverged (32 atoms, 105 k-points, spin-polarised): 29 min on 16 vCPUs (Intel Xeon).", "Our DFT code, r²SCAN single point with Bader charges (32 atoms, 105 k-points, spin-polarised): 15 min on 32 vCPUs (AMD EPYC).", "Together these used 16 vCPU-hours."]}}